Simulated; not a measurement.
{"formula": "Ra3CaAm2O9", "space_group": "P-3m1", "property": "refractive index and optical absorption", "method": {"name": "r²SCAN by independent particles, moved to HSE06's gap, without excitons, local fields, phonons or spin–orbit coupling", "program": "dft", "known_error": "We have no test on magnets, and in our tests on 54 other crystals with direct gaps over 1.2 eV, it missed the refractive index measured below the gap by 3% on average."}, "notes": ["Spin–orbit coupling, which is left out, splits a partly filled f shell, and may change the gap and this spectrum markedly.", "The onsets share the error of HSE06's gap. We have no test on such magnets, and in our tests on four magnetic dioxides of actinides HSE06 missed the measured gap by 0.3 eV on average.", "The remaining notes are on the crystal's structure and ground state.", "Nearly all the compounds of Am and Ra from which the hull is built are copies of like elements' compounds, so a missing competing phase is likelier than usual.", "A partly filled 5f shell has several states in r²SCAN, and a calculation can end in one that is up to 0.1 eV per atom above the lowest, with another gap and another ranking of the magnetic orders. In our tests against measurement, r²SCAN bound trivalent americium too weakly, by about 0.8 eV for each Am atom, and tetravalent by 0.4. So it can make americium divalent where it really isn't.", "r²SCAN puts the filled 5f levels of americium too high and the empty ones too low, so the real gap may be much wider than r²SCAN's, as it was by 1.5 to 2 eV in our tests of three dioxides.", "With spin–orbit coupling a gap in r²SCAN is usually too narrow, so it needn't be nearer the real one than the gap without.", "r²SCAN can choose the wrong magnetic order, or give one to a crystal that really has none."], "caution": "Some of these results are doubtful; see the notes after them.", "values": {"refractive_index_at_long_wavelengths": 2.13, "electronic_permittivity": 4.54, "refractive_index_at_589_nm": 2.21, "birefringence_at_long_wavelengths": 0.001, "birefringence_at_589_nm": 0.005, "abbe_number": 17, "onset_of_direct_absorption_at_1_per_μm_eV": 3.12, "onset_above_band_gap_eV": 0.14, "onset_of_direct_absorption_at_10_per_μm_eV": 3.99, "direct_absorption_at_589_nm_per_μm": 0, "efficiency_of_an_ideal_solar_cell_0.5_μm_thick_by_direct_absorption_percent": 2.2}, "structure": {"cell": {"a": 6.181, "c": 7.592}, "sites": [["Ra", "1a", 0, 0, 0], ["Ra", "2d", "1/3", "2/3", 0.3447], ["Ca", "1b", 0, 0, 0.5], ["Am", "2d", "1/3", "2/3", 0.8347], ["O", "3e", 0.5, 0, 0], ["O", "6i", 0.1751, 0.8249, 0.6767]], "relaxed_in": "r²SCAN", "starting_structure": "a guess, made by putting other elements into another crystal's structure, with its cell estimated from like compounds, by learned potentials and a fit to DFT's volumes"}, "ground_state": {"method": "r²SCAN", "program": "dft", "energy_above_hull_meV_per_atom": 0, "magnetic_order": "antiferromagnetic"}, "notes_on_the_results": {"notes": ["Every transition is moved up by 1.51 eV, which makes the least direct gap 3.00 eV, as in HSE06. That is also its band gap, to within 0.02 eV.", "The transition across r²SCAN's least direct gap, at Γ, is forbidden or nearly so: its Kane energy 2|p|²/m is under 0.01 eV. No transition at that point up to 3.0 eV higher has a mean Kane energy of 1 eV.", "Some polarisation reaches 1 per μm at 3.12 eV, and at 3.20 eV all of them do, a spread of 0.09 eV. By axis, it is first reached at 3.12 eV across c and 3.20 eV along c.", "Up to 10 eV, the mean ε₂, smoothed by 0.1 eV, has 6 peaks, of which the lowest in energy and the most prominent are 0.82 at 3.3 eV, 3.5 at 4.4 eV, 4.5 at 5.2 eV and 5.5 at 6.9 eV.", "Sunlight (AM1.5G) offers 1.9 mA/cm² above the band gap of 2.99 eV, of which a film 500 nm thick on a mirror, with no reflection at its front, absorbs 0.9. With only the radiative loss of a perfect absorber with that gap, a film's efficiency would be 2.2%. That is as uncertain as the absorption near the edge.", "The shift exceeds the gap that it corrects, so the strength of the absorption near the edge is uncertain. Where that absorption is strong, the index is uncertain too, even at long wavelengths. In a magnet one shift for all transitions is crude, and those within an ion's own shell, which colour many such crystals, are missing. With Am, spin–orbit coupling could lower the edge by anything from almost nothing to about 1.2 eV, and no value from this spectrum is corrected for that. If p, d or f levels of Am form a band edge, spin–orbit coupling mixes them, which can brighten a weak or forbidden transition, though not one that parity forbids, and can shrink the spread between polarisations. r²SCAN misplaces the f levels of Am, so the transitions from or to them are unreliable.", "The remaining notes are on the crystal's structure and ground state.", "The ground state's moments on americium are the spins alone, without the orbital moments that spin–orbit coupling brings. The real moments on americium, and their order, may be quite different, or they may vanish."]}, "run_times": {"this_property": ["HSE06 single point with band energies, 2 runs (15 atoms, 36 k-points, bands at 3 k-points, spin-polarised): 5.4 to 6.8 min each on 32 vCPUs (Intel Xeon).", "PBEsol+U single point, 2 runs (15 atoms, 18 k-points, spin-polarised): 34 to 39 s each on 4 vCPUs (Intel Xeon).", "PBEsol+U search for the lowest filling of the orbitals (15 atoms, 18 k-points, spin-polarised, light settings): 28 s on 4 vCPUs (Intel Xeon).", "r²SCAN single point with independent-particle optics, 2 runs (15 atoms, 144 k-points, spin-polarised): 3.4 min (1 k-point for the optics, 65 empty bands) and 39 min (96 empty bands, k·p interpolation between the k-points) on 4 vCPUs (Intel Xeon).", "Together these used 9.5 vCPU-hours."]}}